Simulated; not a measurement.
{"formula": "Hf6NiBi2", "space_group": "P-62m", "property": "plasma frequency and Fermi velocity", "method": {"name": "r²SCAN", "program": "The DFT code and BoltzTraP2 26.3.1", "known_error": "In our tests on 28 metals, its plasma frequencies missed the measured ones by 13% in the median and were mostly too high, most of all in the magnets Fe and FeSn, at 1.7 and 2.6 times the measured."}, "notes": ["BoltzTraP2 interpolated the bands from 120 irreducible k-points. The sums over the Fermi surface are at 300 K, without spin–orbit coupling. The plasma frequency is Drude's, unscreened. All electrons are taken to have one mean free path λ, which isn't calculated. Correlations that make electrons heavier are left out."], "caution": "Some of these results are doubtful; see the notes after them.", "structure": {"cell": {"a": 7.776, "c": 3.664}, "sites": [["Hf", "3f", 0.3904, 0, 0], ["Hf", "3g", 0.7653, 0, 0.5], ["Ni", "1a", 0, 0, 0], ["Bi", "2d", "1/3", "2/3", 0.5]], "relaxed_in": "r²SCAN", "starting_structure": "a calculated one from the Materials Project"}, "values": {"plasma_frequency_eV": 3.28, "rms_fermi_velocity_1e5_m_per_s": 3.95, "resistivity_times_mean_free_path_1e-16_ohm_m2": 18.4, "lowest_plasma_frequency_eV": 1.5, "highest_plasma_frequency_eV": 5.27, "resistivity_times_mean_free_path_along_best_axis_1e-16_ohm_m2": 7.26, "resistivity_times_mean_free_path_along_worst_axis_1e-16_ohm_m2": 79.2}, "ground_state": {"method": "r²SCAN", "program": "dft", "energy_above_hull_meV_per_atom": 0, "magnetic_order": "none"}, "notes_on_the_results": {"notes": ["The plasma frequency is 1.50 eV in the ab plane and 5.27 along c, with a root mean square of 3.28. On their own k-mesh, these sums have 0.56 states per eV and atom at the Fermi level.", "The resistivity times λ is 79.2 × 10⁻¹⁶ Ω m² in the ab plane and 7.26 along c, with a harmonic mean of 18.4.", "Its free electrons move almost only along one direction. Such a metal often opens a gap by a Peierls distortion, which needs a larger cell or less symmetry than the relaxation allows."]}, "run_times": {"this_property": ["r²SCAN single point with band energies (9 atoms, 275 k-points, bands at 49 k-points): 32 s on 4 vCPUs (AMD EPYC).", "r²SCAN single point with band energies, 2 runs (9 atoms, 275 k-points): 14 s (bands at 120 k-points) and 41 s (bands at 320 k-points) on 16 vCPUs (AMD EPYC).", "BoltzTraP2, band interpolation and Boltzmann transport, 2 runs (9 atoms, 8 bands): 3 s (49 irreducible k-points) and 3 s (120 irreducible k-points) on 4 vCPUs (AMD EPYC).", "Together these used 17 vCPU-minutes."]}}